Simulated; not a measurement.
{"formula": "K3LaNp2Te6", "space_group": "C2/m", "property": "Bader charges", "method": {"name": "r²SCAN+rVV10, with Bader's analysis of the density", "program": "our DFT code", "known_error": "In our tests on over 100 crystals, our DFT code's and VASP's mean charges of an element differed by 0.01 e in the median, and by about 0.3 e at most, in perchlorates, where our DFT code's match a calculation with all the electrons."}, "notes": ["A Bader charge is not an oxidation state: in a salt it's usually smaller, and in an alloy it also counts how the atoms share the space.", "Our own script averages the atoms' charges, and gives any maximum of the density on a bond between two like atoms of a non-metal or metalloid to those atoms.", "The values leave out spin–orbit coupling.", "The remaining notes are on the crystal's structure and ground state.", "A partly filled 5f shell has several states in r²SCAN, and a calculation can end in one that is up to 0.1 eV per atom above the lowest, with another gap and another ranking of the magnetic orders.", "The ground state's moments on neptunium are the spins alone, without the orbital moments that spin–orbit coupling brings. The real moments on neptunium, and their order, may be quite different, or they may vanish.", "Spin–orbit coupling, which is left out, splits the 5f bands of neptunium, and may change the band gap markedly.", "With moments on an open 5f shell, the gap in r²SCAN+rVV10 was typically one to two thirds of HSE06's in our tests, both without spin–orbit coupling, which may narrow them.", "r²SCAN+rVV10 can choose the wrong magnetic order, or give one to a crystal that really has none."], "caution": "The crystal's structure or ground state is in some doubt; see the notes after the results.", "values": {"mean_charges_e": {"K": 0.79, "La": 1.75, "Np": 1.69, "Te": -1.25}, "mean_basin_volumes_Å3": {"K": 22.5, "La": 23.7, "Np": 24.2, "Te": 51.4}}, "structure": {"cell": {"a": 7.992, "b": 13.872, "c": 8.517, "beta": 108.36}, "sites": [["K", "2a", 0, 0, 0], ["K", "4g", 0, 0.3349, 0], ["La", "2d", 0, 0.5, 0.5], ["Np", "4h", 0, 0.1669, 0.5], ["Te", "4i", 0.2336, 0, 0.7176], ["Te", "8j", 0.242, 0.3311, 0.7183]], "relaxed_in": "r²SCAN+rVV10", "starting_structure": "a calculated one from the Alexandria database"}, "ground_state": {"method": "r²SCAN+rVV10", "program": "our DFT code", "energy_above_hull_meV_per_atom": 0, "magnetic_order": "ferromagnetic", "kind_of_order_is_decided_in_this_method": false}, "notes_on_the_results": {"notes": ["The remaining notes are on the crystal's structure and ground state.", "The magnetic order is undecided, since the states that were compared may fill their orbitals differently.", "The gap depends on the magnetic order: on the k-points of the final runs in r²SCAN+rVV10, an order with opposed spins at +2.6 meV per Np has a gap about 0.3 eV wider than the given order's."]}, "run_times": {"this_property": ["Our DFT code, r²SCAN+rVV10 single point with Bader charges (12 atoms, 128 k-points, spin-polarised): 27 min on 16 vCPUs (Intel Xeon)."]}}